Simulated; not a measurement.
{"formula": "SrTiO3", "space_group": "Imma", "property": "point defect", "of": {"defect": "F on O's site", "site": ["O", "8g", 0.25, 0.5115, 0.25]}, "method": {"name": "HSE06 supercell at one k-point, with the atoms held where r²SCAN left them after a search in PBEsol, and corrected for its size", "program": "VASP 6.6.1, with our DFT code for the band gap and the permittivities, and pydefect 0.10.1 for the correction"}, "notes": ["Only the nearest neighbours are listed, so longer bonds may be left out.", "A shallow level's depth isn't the hybrid's own, since the model takes its mass and permittivity from the study in r²SCAN. In such a compound of Ti, HSE06's gap may be too wide as well as too narrow, and the levels' depths err with it.", "The remaining notes are on the crystal's structure and ground state.", "The gap in r²SCAN is typically 20 to 30% too narrow, by our tests."], "caution": "Some of these results are doubtful; see the notes after them.", "structure": {"cell": {"a": 5.522, "b": 7.805, "c": 5.53}, "sites": [["Sr", "4e", 0, 0.25, 0.5003], ["Ti", "4a", 0, 0, 0], ["O", "4e", 0, 0.25, 0.0228], ["O", "8g", 0.25, 0.5115, 0.25]], "relaxed_in": "r²SCAN", "starting_structure": "a calculated one from the Open Quantum Materials Database"}, "values": {"host_band_gap_eV": 3.38, "stable_charges": [1, 0], "transition_levels": [{"charges": "+1/0", "above_valence_band_eV": 3.38, "below_conduction_band_eV": 0.0, "kind": "shallow donor"}]}, "ground_state": {"method": "r²SCAN", "program": "our DFT code", "energy_above_hull_meV_per_atom": 0, "magnetic_order": "none"}, "notes_on_the_results": {"notes": ["By its imaginary polar vibration the perfect crystal would distort at 0 K, and these numbers are for the undistorted form.", "Charges from +1 to −1 were calculated, in a supercell of 60 atoms whose images lie 9.6 Å apart. There, at one mean-value k-point, away from Γ, VASP relaxed ten defect structures with PBEsol, and then, with r²SCAN, the best at each charge that the defect held. A relaxation stops, often at its first step in the second functional, once it is predicted to gain under 4 meV more in the first or 8 meV in the second, and that gain is counted. One that runs out of steps may have up to 50 meV left. The size correction (after Kumagai and Oba) uses a static permittivity taken as over 200. In our DFT code's perturbation theory with r²SCAN a polar vibration is imaginary, at 91i cm⁻¹, so the crystal has no static permittivity of its own, and that vibration is taken as real and very soft. Of two sites it is on the one that is lowest at a charge of +1, by 0.03 eV in PBEsol. Its other charges were started only there, and on another site its levels may differ.", "VASP then ran HSE06 on two of the defect's structures and on the perfect cell, with the atoms held. Those are the states that were stable in r²SCAN or might become so, and the hybrid hasn't tested any other charge. The valence-band top is the perfect cell's highest level, moved by r²SCAN's step from its k-point to the true top, and the gap of 3.4 eV is HSE06's by our DFT code.", "As the Fermi level rises through the gap, the defect's charge goes from +1 to 0. (+1/0) is shallow: no deeper state of its electron was found, and a hydrogen-like model with a calculated band mass of 0.85 free-electron masses binds it by under 0.01 eV. No negative state was found to be stable in the gap.", "Counting from the valence-band top, the study from r²SCAN's energies, in the same gap, has (+1/0) shallow, under 0.01 eV from the conduction-band bottom by a hydrogen-like model.", "At a charge of +1, it has 2 Ti at 2.11 Å and 4 Sr at 2.70 to 2.89 Å, where O had 2 Ti at 1.96 Å and 4 Sr at 2.70 to 2.83 Å.", "In HSE06 some of the charge is in a band at a charge of 0, so that state is left out.", "At a charge of −1 the extra electrons spread widely from each of the search's usual starting structures that settled in PBEsol, whose conduction band lies too low. So three distorted starting structures were relaxed again at a k-point where that band lies 0.09 eV higher. None gave a settled structure with those electrons localised in the gap. A DX centre isn't ruled out.", "These further numbers aren't settled. A state at a charge of 0 isn't counted, since some of the charge is in a band. If it is counted, then by HSE06's own states, at +1 and 0, (+1/0) lies 0.15 eV inside the conduction band. The energy of so spread an electron depends on the cell. At its one k-point, the perfect crystal's lowest empty level lies 0.35 eV above the conduction-band bottom, and the electron gains up to 0.18 eV by exchange with itself.", "The remaining notes are on the crystal's structure and ground state.", "The crystal's relaxation began in space group Pnma with 20 atoms in the primitive cell, and ended within 0.03 Å of the higher symmetry of space group Imma."], "on_the_method": {"known_error": "Twenty donors' levels were 0.13 eV from measured ones on average, but the eight deeper than 0.1 eV were 0.3 off and the worst 1.2."}}, "run_times": {"this_property": ["Our DFT code, r²SCAN single point, 2 runs (10 atoms): 5 s (4×4×4 k-mesh) and 11 s (300 k-points) on 4 vCPUs (Intel Xeon).", "Our DFT code, HSE06 single point with band energies (10 atoms, 4×4×4 k-mesh, bands at 4 k-points): 26 s on 16 vCPUs (Intel Xeon).", "Our DFT code, r²SCAN single point with band energies (10 atoms, 6×6×6 k-mesh, bands at 4 k-points): 8 s on 4 vCPUs (Intel Xeon).", "Our DFT code, r²SCAN DFPT Γ-point phonons, permittivity and Born charges with their ground state (10 atoms, 5×5×5 k-mesh, further k-points of its own for the field's response): 18 s on 16 vCPUs (AMD EPYC).", "pydefect, finite-size charge corrections, 11 runs: 2 s each on 4 vCPUs, summing to 22 s.", "Its runs, timed or not, include those on the perfect crystal, and the semilocal search for the defect's structures."]}}